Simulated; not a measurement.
{"material": "amorphous Mg₀.₆Ta₀.₄O₁.₆ on 4H-SiC", "family": "amorphous insulators on GaN and silicon carbide", "design": {"channel": "4H-SiC", "host": "Mg", "guest": "Ta", "share": 0.4, "nitrogen": 0}, "what": "one periodic stack of amorphous Mg₀.₆Ta₀.₄O₁.₆ and 4H-SiC(0001), with two interfaces", "formula": "Mg24Ta16C120H24O76Si120", "method": "Quenched from the melt with the learned potential PET-MAD, and partly relaxed in r²SCAN with the channel's inner planes held. The barriers use this stack's line-up, HSE06 edges for the channel, and dielectric-dependent PBE0 edges for the vibrating glass. The channel is two mirrored halves, whose backs are capped with hydrogen and face each other across a gap.", "check_against_measurements": {"summary": "Barriers for holes were compared with 18 photoemission values from three groups, mostly of simple oxides on GaN. A change of insulator within one group's values was 0.63 eV off, against 1.03 eV for predicting no change, but among the metal oxides alone it was hardly better than predicting no change. Barriers for electrons failed the same check (1.6 eV off, no better than no change), and oxynitrides, the interface's own dipole and the other properties are unchecked.", "properties": {"barrier for holes": {"bar": "missed, with an error in a change of 0.63 eV, where 0.5 was allowed and predicting no change gives 1.03", "least_change_taken_as_resolved": "0.65 eV"}}, "failed": {"barrier for electrons": "an error in a change of 1.63 eV, against a bar of 0.50 and 1.60 for predicting no change"}}, "known_limit": "Against 12 measured cases on GaN and SiC, ten of this method's conduction edges were within about 0.8 eV, as often high as low. MgO's was about 3 eV too low, and that of an oxide of Al and Ti 1.5 eV too high. So a change in the barrier for electrons between insulators was no better than predicting none.", "caveats": ["By our own rule, a cell is partly crystallised if its cations' strongest Bragg peak is over half a perfect crystal's. Glassy ones have 0.15 to 0.4 of it, and some lie between.", "The hybrid's gaps of these glasses can miss those of real films by about 2 eV either way. Silica's is 9.9 eV against a measured 8.9 (Afanas'ev and Stesmans, 2000), and MgO's barriers on GaN are 2.3 eV for holes and 0.1 for electrons, against a measured 1.2 and 2.8 (Supardan and colleagues, 2019)."], "why_null": "On GaN, this method put the conduction edge about 3 eV too low for MgO, and 1.5 eV too high for an oxide of Al and Ti, so it gives no barrier for electrons for insulators like those.", "quench_ps": 13.8, "partly_crystallised": false, "strongest_bragg_peak_of_the_cations": 0.324, "barriers_ev": {"electrons": null, "holes": 2.234}, "r2scan_gap_at_one_k_point_ev": 2.809, "largest_force_left_ev_angstrom": 0.168, "structure_from_learned_potential": {"lattice_angstrom": [[9.228, 5.328, 0.0], [-9.228, 5.328, 0.0], [0.0, 0.0, 45.113]], "sites_fractional": [["Si", 0.9984, 0.5069, 0.6084], ["Si", 0.1674, 0.837, 0.6085], ["Si", 0.0041, 0.0086, 0.6103], ["Si", 0.1683, 0.3366, 0.6059], ["Si", 0.3318, 0.6646, 0.6073], ["Si", 0.3358, 0.1706, 0.6068], ["Si", 0.4988, 0.5045, 0.6066], ["Si", 0.6683, 0.8423, 0.6082], ["Si", 0.4983, 0.0016, 0.6051], ["Si", 0.6648, 0.3397, 0.6065], ["Si", 0.8324, 0.6697, 0.6103], ["Si", 0.8351, 0.172, 0.6071], ["C", 0.1675, 0.6705, 0.5941], ["C", 0.3321, 0.002, 0.593], ["C", 0.168, 0.1691, 0.5934], ["C", 0.3333, 0.5024, 0.5924], ["C", 0.4992, 0.8336, 0.5934], ["C", 0.4989, 0.3378, 0.5927], ["C", 0.6684, 0.6731, 0.5949], ["C", 0.8362, 0.005, 0.5942], ["C", 0.6671, 0.1711, 0.5936], ["C", 0.8323, 0.5052, 0.5938], ["C", 0.9995, 0.8371, 0.5958], ["C", 0.0004, 0.3391, 0.5941], ["Si", 0.1667, 0.6674, 0.552], ["Si", 0.3324, 0.9999, 0.5514], ["Si", 0.1666, 0.1665, 0.5517], ["Si", 0.3334, 0.5004, 0.5511], ["Si", 0.4998, 0.8327, 0.5515], ["Si", 0.4995, 0.3341, 0.5512], ["Si", 0.6676, 0.6681, 0.5523], ["Si", 0.8342, 0.0005, 0.5521], ["Si", 0.667, 0.1677, 0.5515], ["Si", 0.8333, 0.5014, 0.5519], ["Si", 0.9996, 0.8339, 0.5528], ["Si", 0.9998, 0.3345, 0.5518], ["C", 0.1667, 0.5, 0.5378], ["C", 0.3333, 0.8333, 0.5378], ["C", 0.1667, 1.0, 0.5378], ["C", 0.3333, 0.3333, 0.5378], ["C", 0.5, 0.6667, 0.5378], ["C", 0.5, 0.1667, 0.5378], ["C", 0.6667, 0.5, 0.5378], ["C", 0.8333, 0.8333, 0.5378], ["C", 0.6667, 1.0, 0.5378], ["C", 0.8333, 0.3333, 0.5378], ["C", 0.0, 0.6667, 0.5378], ["C", 0.0, 0.1667, 0.5378], ["Si", 0.1667, 0.5, 0.4958], ["Si", 0.3333, 0.8333, 0.4958], ["Si", 0.1667, 1.0, 0.4958], ["Si", 0.3333, 0.3333, 0.4958], ["Si", 0.5, 0.6667, 0.4958], ["Si", 0.5, 0.1667, 0.4958], ["Si", 0.6667, 0.5, 0.4958], ["Si", 0.8333, 0.8333, 0.4958], ["Si", 0.6667, 1.0, 0.4958], ["Si", 0.8333, 0.3333, 0.4958], ["Si", 0.0, 0.6667, 0.4958], ["Si", 0.0, 0.1667, 0.4958], ["C", 0.1667, 0.6667, 0.4818], ["C", 0.3333, 0.0, 0.4818], ["C", 0.1667, 0.1667, 0.4818], ["C", 0.3333, 0.5, 0.4818], ["C", 0.5, 0.8333, 0.4818], ["C", 0.5, 0.3333, 0.4818], ["C", 0.6667, 0.6667, 0.4818], ["C", 0.8333, 0.0, 0.4818], ["C", 0.6667, 0.1667, 0.4818], ["C", 0.8333, 0.5, 0.4818], ["C", 0.0, 0.8333, 0.4818], ["C", 0.0, 0.3333, 0.4818], ["Si", 0.1667, 0.6667, 0.44], ["Si", 0.3333, 0.0, 0.44], ["Si", 0.1667, 0.1667, 0.44], ["Si", 0.3333, 0.5, 0.44], ["Si", 0.5, 0.8333, 0.44], ["Si", 0.5, 0.3333, 0.44], ["Si", 0.6667, 0.6667, 0.44], ["Si", 0.8333, 0.0, 0.44], ["Si", 0.6667, 0.1667, 0.44], ["Si", 0.8333, 0.5, 0.44], ["Si", 0.0, 0.8333, 0.44], ["Si", 0.0, 0.3333, 0.44], ["C", 1.0, 0.5, 0.4262], ["C", 0.1667, 0.8333, 0.4262], ["C", 0.0, 0.0, 0.4262], ["C", 0.1667, 0.3333, 0.4262], ["C", 0.3333, 0.6667, 0.4262], ["C", 0.3333, 0.1667, 0.4262], ["C", 0.5, 0.5, 0.4262], ["C", 0.6667, 0.8333, 0.4262], ["C", 0.5, 1.0, 0.4262], ["C", 0.6667, 0.3333, 0.4262], ["C", 0.8333, 0.6667, 0.4262], ["C", 0.8333, 0.1667, 0.4262], ["Si", 1.0, 0.5, 0.3842], ["Si", 0.1667, 0.8333, 0.3842], ["Si", 0.0, 0.0, 0.3842], ["Si", 0.1667, 0.3333, 0.3842], ["Si", 0.3333, 0.6667, 0.3842], ["Si", 0.3333, 0.1667, 0.3842], ["Si", 0.5, 0.5, 0.3842], ["Si", 0.6667, 0.8333, 0.3842], ["Si", 0.5, 1.0, 0.3842], ["Si", 0.6667, 0.3333, 0.3842], ["Si", 0.8333, 0.6667, 0.3842], ["Si", 0.8333, 0.1667, 0.3842], ["C", 0.1667, 0.6667, 0.3702], ["C", 0.3333, 0.0, 0.3702], ["C", 0.1667, 0.1667, 0.3702], ["C", 0.3333, 0.5, 0.3702], ["C", 0.5, 0.8333, 0.3702], ["C", 0.5, 0.3333, 0.3702], ["C", 0.6667, 0.6667, 0.3702], ["C", 0.8333, 0.0, 0.3702], ["C", 0.6667, 0.1667, 0.3702], ["C", 0.8333, 0.5, 0.3702], ["C", 0.0, 0.8333, 0.3702], ["C", 0.0, 0.3333, 0.3702], ["H", 0.1667, 0.6667, 0.3465], ["H", 0.3333, 0.0, 0.3465], ["H", 0.1667, 0.1667, 0.3465], ["H", 0.3333, 0.5, 0.3465], ["H", 0.5, 0.8333, 0.3465], ["H", 0.5, 0.3333, 0.3465], ["H", 0.6667, 0.6667, 0.3465], ["H", 0.8333, 0.0, 0.3465], ["H", 0.6667, 0.1667, 0.3465], ["H", 0.8333, 0.5, 0.3465], ["H", 0.0, 0.8333, 0.3465], ["H", 0.0, 0.3333, 0.3465], ["Si", 0.9965, 0.4982, 0.9991], ["Si", 0.1647, 0.8346, 0.0006], ["Si", 0.9997, 0.998, 0.0015], ["Si", 0.17, 0.335, 0.0006], ["Si", 0.3376, 0.6749, 0.9993], ["Si", 0.3349, 0.1689, 0.0004], ["Si", 0.5043, 0.5044, 0.9995], ["Si", 0.6634, 0.834, 0.9996], ["Si", 0.5019, 0.0065, 0.0018], ["Si", 0.6672, 0.3362, 0.0003], ["Si", 0.834, 0.6691, 0.0006], ["Si", 0.8366, 0.1693, 0.9993], ["C", 0.1662, 0.6666, 0.0126], ["C", 0.3327, 0.0017, 0.0143], ["C", 0.1674, 0.1672, 0.014], ["C", 0.3361, 0.505, 0.0131], ["C", 0.5007, 0.8382, 0.0143], ["C", 0.5006, 0.3356, 0.0139], ["C", 0.668, 0.6699, 0.0139], ["C", 0.8322, 0.9999, 0.0137], ["C", 0.67, 0.1712, 0.014], ["C", 0.8332, 0.5017, 0.0138], ["C", 0.9994, 0.833, 0.0151], ["C", 0.0027, 0.3356, 0.0138], ["Si", 0.1665, 0.6662, 0.0553], ["Si", 0.333, 0.0003, 0.0561], ["Si", 0.1669, 0.1668, 0.056], ["Si", 0.3339, 0.5012, 0.0555], ["Si", 0.5002, 0.834, 0.056], ["Si", 0.5002, 0.3339, 0.0558], ["Si", 0.667, 0.6674, 0.0558], ["Si", 0.8328, 0.9998, 0.0557], ["Si", 0.6676, 0.1676, 0.0559], ["Si", 0.8333, 0.5002, 0.0558], ["Si", 0.9996, 0.833, 0.0564], ["Si", 0.0005, 0.3338, 0.0557], ["C", 0.1667, 0.5, 0.0696], ["C", 0.3333, 0.8333, 0.0696], ["C", 0.1667, 1.0, 0.0696], ["C", 0.3333, 0.3333, 0.0696], ["C", 0.5, 0.6667, 0.0696], ["C", 0.5, 0.1667, 0.0696], ["C", 0.6667, 0.5, 0.0696], ["C", 0.8333, 0.8333, 0.0696], ["C", 0.6667, 1.0, 0.0696], ["C", 0.8333, 0.3333, 0.0696], ["C", 0.0, 0.6667, 0.0696], ["C", 0.0, 0.1667, 0.0696], ["Si", 0.1667, 0.5, 0.1116], ["Si", 0.3333, 0.8333, 0.1116], ["Si", 0.1667, 1.0, 0.1116], ["Si", 0.3333, 0.3333, 0.1116], ["Si", 0.5, 0.6667, 0.1116], ["Si", 0.5, 0.1667, 0.1116], ["Si", 0.6667, 0.5, 0.1116], ["Si", 0.8333, 0.8333, 0.1116], ["Si", 0.6667, 1.0, 0.1116], ["Si", 0.8333, 0.3333, 0.1116], ["Si", 0.0, 0.6667, 0.1116], ["Si", 0.0, 0.1667, 0.1116], ["C", 0.1667, 0.6667, 0.1256], ["C", 0.3333, 0.0, 0.1256], ["C", 0.1667, 0.1667, 0.1256], ["C", 0.3333, 0.5, 0.1256], ["C", 0.5, 0.8333, 0.1256], ["C", 0.5, 0.3333, 0.1256], ["C", 0.6667, 0.6667, 0.1256], ["C", 0.8333, 0.0, 0.1256], ["C", 0.6667, 0.1667, 0.1256], ["C", 0.8333, 0.5, 0.1256], ["C", 0.0, 0.8333, 0.1256], ["C", 0.0, 0.3333, 0.1256], ["Si", 0.1667, 0.6667, 0.1674], ["Si", 0.3333, 0.0, 0.1674], ["Si", 0.1667, 0.1667, 0.1674], ["Si", 0.3333, 0.5, 0.1674], ["Si", 0.5, 0.8333, 0.1674], ["Si", 0.5, 0.3333, 0.1674], ["Si", 0.6667, 0.6667, 0.1674], ["Si", 0.8333, 0.0, 0.1674], ["Si", 0.6667, 0.1667, 0.1674], ["Si", 0.8333, 0.5, 0.1674], ["Si", 0.0, 0.8333, 0.1674], ["Si", 0.0, 0.3333, 0.1674], ["C", 1.0, 0.5, 0.1813], ["C", 0.1667, 0.8333, 0.1813], ["C", 0.0, 0.0, 0.1813], ["C", 0.1667, 0.3333, 0.1813], ["C", 0.3333, 0.6667, 0.1813], ["C", 0.3333, 0.1667, 0.1813], ["C", 0.5, 0.5, 0.1813], ["C", 0.6667, 0.8333, 0.1813], ["C", 0.5, 1.0, 0.1813], ["C", 0.6667, 0.3333, 0.1813], ["C", 0.8333, 0.6667, 0.1813], ["C", 0.8333, 0.1667, 0.1813], ["Si", 1.0, 0.5, 0.2232], ["Si", 0.1667, 0.8333, 0.2232], ["Si", 0.0, 0.0, 0.2232], ["Si", 0.1667, 0.3333, 0.2232], ["Si", 0.3333, 0.6667, 0.2232], ["Si", 0.3333, 0.1667, 0.2232], ["Si", 0.5, 0.5, 0.2232], ["Si", 0.6667, 0.8333, 0.2232], ["Si", 0.5, 1.0, 0.2232], ["Si", 0.6667, 0.3333, 0.2232], ["Si", 0.8333, 0.6667, 0.2232], ["Si", 0.8333, 0.1667, 0.2232], ["C", 0.1667, 0.6667, 0.2372], ["C", 0.3333, 0.0, 0.2372], ["C", 0.1667, 0.1667, 0.2372], ["C", 0.3333, 0.5, 0.2372], ["C", 0.5, 0.8333, 0.2372], ["C", 0.5, 0.3333, 0.2372], ["C", 0.6667, 0.6667, 0.2372], ["C", 0.8333, 0.0, 0.2372], ["C", 0.6667, 0.1667, 0.2372], ["C", 0.8333, 0.5, 0.2372], ["C", 0.0, 0.8333, 0.2372], ["C", 0.0, 0.3333, 0.2372], ["H", 0.1667, 0.6667, 0.2609], ["H", 0.3333, 0.0, 0.2609], ["H", 0.1667, 0.1667, 0.2609], ["H", 0.3333, 0.5, 0.2609], ["H", 0.5, 0.8333, 0.2609], ["H", 0.5, 0.3333, 0.2609], ["H", 0.6667, 0.6667, 0.2609], ["H", 0.8333, 0.0, 0.2609], ["H", 0.6667, 0.1667, 0.2609], ["H", 0.8333, 0.5, 0.2609], ["H", 0.0, 0.8333, 0.2609], ["H", 0.0, 0.3333, 0.2609], ["O", 0.7969, 0.0295, 0.7965], ["Mg", 0.1574, 0.1544, 0.94], ["Ta", 0.4835, 0.8739, 0.933], ["O", 0.6829, 0.4404, 0.7805], ["Ta", 0.3261, 0.5579, 0.883], ["O", 0.4144, 0.2475, 0.9054], ["O", 0.3584, 0.6939, 0.9626], ["Mg", 0.8079, 0.1675, 0.9001], ["O", 0.6678, 0.8578, 0.6453], ["O", 0.961, 0.2638, 0.7504], ["O", 0.6379, 0.5028, 0.8434], ["O", 0.3632, 0.3365, 0.6841], ["Mg", 0.4328, 0.76, 0.7257], ["O", 0.4072, 0.997, 0.9148], ["Ta", 0.7473, 0.0909, 0.8309], ["O", 0.3956, 0.1684, 0.7555], ["O", 0.8698, 0.954, 0.7506], ["Mg", 0.349, 0.5137, 0.9447], ["O", 0.228, 0.762, 0.8028], ["O", 0.8723, 0.5006, 0.7038], ["O", 0.8486, 0.836, 0.9173], ["O", 0.0015, 0.9893, 0.965], ["Mg", 0.0981, 0.5762, 0.825], ["Ta", 0.1628, 0.7699, 0.7649], ["O", 0.9365, 0.6057, 0.8254], ["O", 0.3833, 0.7456, 0.9036], ["Ta", 0.9875, 0.643, 0.6776], ["Mg", 0.4848, 0.2812, 0.7918], ["O", 0.6455, 0.3463, 0.6423], ["O", 0.1405, 0.1188, 0.7124], ["O", 0.0082, 0.8202, 0.694], ["Mg", 0.0261, 0.3331, 0.9384], ["O", 0.6372, 0.1826, 0.684], ["O", 0.0149, 0.5864, 0.7551], ["O", 0.7943, 0.7628, 0.8009], ["O", 0.3243, 0.8655, 0.7408], ["Ta", 0.3319, 0.2469, 0.7253], ["O", 0.2009, 0.4601, 0.9128], ["O", 0.4947, 0.5806, 0.9042], ["O", 0.8298, 0.063, 0.8648], ["O", 0.9904, 0.5241, 0.6439], ["Mg", 0.1646, 0.0022, 0.6708], ["O", 0.3775, 0.3846, 0.802], ["O", 0.2765, 0.5979, 0.7485], ["O", 0.6082, 0.9059, 0.7474], ["O", 0.137, 0.9856, 0.9141], ["O", 0.4754, 0.6339, 0.6943], ["Mg", 0.6679, 0.6511, 0.9339], ["Mg", 0.8301, 0.9923, 0.943], ["O", 0.1492, 0.4017, 0.6945], ["Mg", 0.4032, 0.797, 0.8226], ["O", 0.9836, 0.654, 0.9165], ["Mg", 0.7392, 0.3957, 0.7384], ["Mg", 0.3241, 0.8135, 0.6666], ["O", 0.1747, 0.3418, 0.6419], ["O", 0.9735, 0.4774, 0.963], ["O", 0.699, 0.5015, 0.9122], ["Ta", 0.2501, 0.2358, 0.8328], ["Ta", 0.0063, 0.8179, 0.9352], ["O", 0.8329, 0.1646, 0.6436], ["Mg", 0.99, 0.2668, 0.7927], ["Mg", 0.6498, 0.6806, 0.6647], ["O", 0.3419, 0.1729, 0.9636], ["Mg", 0.0074, 0.9264, 0.7283], ["O", 0.2737, 0.6375, 0.8508], ["Mg", 0.6751, 0.8261, 0.7783], ["Mg", 0.9664, 0.9585, 0.7892], ["O", 0.4971, 0.9912, 0.6413], ["Mg", 0.2886, 0.0614, 0.883], ["Ta", 0.5088, 0.2585, 0.674], ["O", 0.6628, 0.9746, 0.9167], ["O", 0.6508, 0.8332, 0.9631], ["Ta", 0.3199, 0.487, 0.6724], ["O", 0.1739, 0.8412, 0.6452], ["O", 0.3358, 0.3943, 0.7474], ["O", 0.0901, 0.1563, 0.8059], ["O", 0.6829, 0.1843, 0.7433], ["O", 0.0218, 0.0333, 0.6463], ["O", 0.4937, 0.5148, 0.6428], ["Mg", 0.0826, 0.4884, 0.7258], ["O", 0.6617, 0.3352, 0.9634], ["O", 0.8239, 0.6664, 0.6472], ["Ta", 0.6577, 0.0297, 0.6698], ["O", 0.8546, 0.2858, 0.8228], ["O", 0.1633, 0.6716, 0.6931], ["O", 0.9857, 0.1493, 0.9176], ["O", 0.3629, 0.0889, 0.696], ["O", 0.8375, 0.6718, 0.9639], ["O", 0.6702, 0.2403, 0.9146], ["Ta", 0.8319, 0.455, 0.9288], ["Ta", 0.7638, 0.5778, 0.8123], ["O", 0.9242, 0.3806, 0.9064], ["O", 0.8484, 0.171, 0.9638], ["O", 0.5006, 0.0191, 0.9651], ["O", 0.182, 0.3337, 0.964], ["O", 0.3236, 0.397, 0.8613], ["O", 0.5119, 0.5153, 0.9636], ["O", 0.5007, 0.8984, 0.6927], ["O", 0.477, 0.6918, 0.7958], ["O", 0.1486, 0.8339, 0.9648], ["O", 0.3469, 0.165, 0.643], ["Mg", 0.0162, 0.1989, 0.6704], ["O", 0.141, 0.087, 0.8615], ["Ta", 0.4962, 0.1828, 0.9342], ["Ta", 0.3271, 0.5151, 0.7803], ["Mg", 0.4767, 0.0596, 0.7308], ["O", 0.5477, 0.9905, 0.8339], ["O", 0.3274, 0.6494, 0.644], ["O", 0.3821, 0.1728, 0.8305], ["Ta", 0.7933, 0.0852, 0.7396], ["Mg", 0.969, 0.0142, 0.8867], ["O", 0.1579, 0.4545, 0.802], ["Mg", 0.5419, 0.4414, 0.882], ["O", 0.822, 0.0766, 0.6976], ["O", 0.5618, 0.3554, 0.712], ["O", 0.0786, 0.8878, 0.7662]]}, "structure_after_r2scan": {"lattice_angstrom": [[9.228, 5.328, 0.0], [-9.228, 5.328, 0.0], [0.0, 0.0, 45.113]], "sites_fractional": [["Si", 0.9971, 0.5009, 0.6082], ["Si", 0.166, 0.8312, 0.6085], ["Si", 0.0028, 0.0025, 0.6095], ["Si", 0.1681, 0.3316, 0.6054], ["Si", 0.3304, 0.6592, 0.6077], ["Si", 0.3342, 0.1648, 0.606], ["Si", 0.4975, 0.499, 0.6059], ["Si", 0.6667, 0.8358, 0.6073], ["Si", 0.497, 0.9962, 0.6051], ["Si", 0.6636, 0.3343, 0.6062], ["Si", 0.8319, 0.6643, 0.6098], ["Si", 0.8338, 0.1661, 0.6071], ["C", 0.1664, 0.6654, 0.5942], ["C", 0.3311, 0.9967, 0.5928], ["C", 0.1669, 0.1644, 0.5929], ["C", 0.3324, 0.4983, 0.5921], ["C", 0.4977, 0.829, 0.5933], ["C", 0.4981, 0.3332, 0.5924], ["C", 0.6676, 0.668, 0.5945], ["C", 0.8348, 0.9999, 0.5939], ["C", 0.666, 0.1663, 0.5937], ["C", 0.8314, 0.4999, 0.5937], ["C", 0.9989, 0.8323, 0.5955], ["C", 0.9994, 0.3339, 0.5941], ["Si", 0.1667, 0.6665, 0.5521], ["Si", 0.3323, 0.9988, 0.5514], ["Si", 0.1665, 0.1657, 0.5515], ["Si", 0.3331, 0.4999, 0.551], ["Si", 0.4992, 0.8318, 0.5515], ["Si", 0.4993, 0.3333, 0.5511], ["Si", 0.6675, 0.6673, 0.5521], ["Si", 0.834, 0.9997, 0.5519], ["Si", 0.6668, 0.1669, 0.5516], ["Si", 0.8331, 0.5005, 0.5519], ["Si", 0.9996, 0.8331, 0.5527], ["Si", 0.9996, 0.3336, 0.5519], ["C", 0.1667, 0.5, 0.5378], ["C", 0.3333, 0.8333, 0.5378], ["C", 0.1667, 1.0, 0.5378], ["C", 0.3333, 0.3333, 0.5378], ["C", 0.5, 0.6667, 0.5378], ["C", 0.5, 0.1667, 0.5378], ["C", 0.6667, 0.5, 0.5378], ["C", 0.8333, 0.8333, 0.5378], ["C", 0.6667, 1.0, 0.5378], ["C", 0.8333, 0.3333, 0.5378], ["C", 0.0, 0.6667, 0.5378], ["C", 0.0, 0.1667, 0.5378], ["Si", 0.1667, 0.5, 0.4958], ["Si", 0.3333, 0.8333, 0.4958], ["Si", 0.1667, 1.0, 0.4958], ["Si", 0.3333, 0.3333, 0.4958], ["Si", 0.5, 0.6667, 0.4958], ["Si", 0.5, 0.1667, 0.4958], ["Si", 0.6667, 0.5, 0.4958], ["Si", 0.8333, 0.8333, 0.4958], ["Si", 0.6667, 1.0, 0.4958], ["Si", 0.8333, 0.3333, 0.4958], ["Si", 0.0, 0.6667, 0.4958], ["Si", 0.0, 0.1667, 0.4958], ["C", 0.1667, 0.6667, 0.4818], ["C", 0.3333, 0.0, 0.4818], ["C", 0.1667, 0.1667, 0.4818], ["C", 0.3333, 0.5, 0.4818], ["C", 0.5, 0.8333, 0.4818], ["C", 0.5, 0.3333, 0.4818], ["C", 0.6667, 0.6667, 0.4818], ["C", 0.8333, 0.0, 0.4818], ["C", 0.6667, 0.1667, 0.4818], ["C", 0.8333, 0.5, 0.4818], ["C", 0.0, 0.8333, 0.4818], ["C", 0.0, 0.3333, 0.4818], ["Si", 0.1667, 0.6667, 0.44], ["Si", 0.3333, 0.0, 0.44], ["Si", 0.1667, 0.1667, 0.44], ["Si", 0.3333, 0.5, 0.44], ["Si", 0.5, 0.8333, 0.44], ["Si", 0.5, 0.3333, 0.44], ["Si", 0.6667, 0.6667, 0.44], ["Si", 0.8333, 0.0, 0.44], ["Si", 0.6667, 0.1667, 0.44], ["Si", 0.8333, 0.5, 0.44], ["Si", 0.0, 0.8333, 0.44], ["Si", 0.0, 0.3333, 0.44], ["C", 1.0, 0.5, 0.4262], ["C", 0.1667, 0.8333, 0.4262], ["C", 0.0, 0.0, 0.4262], ["C", 0.1667, 0.3333, 0.4262], ["C", 0.3333, 0.6667, 0.4262], ["C", 0.3333, 0.1667, 0.4262], ["C", 0.5, 0.5, 0.4262], ["C", 0.6667, 0.8333, 0.4262], ["C", 0.5, 1.0, 0.4262], ["C", 0.6667, 0.3333, 0.4262], ["C", 0.8333, 0.6667, 0.4262], ["C", 0.8333, 0.1667, 0.4262], ["Si", 1.0, 0.5, 0.3842], ["Si", 0.1667, 0.8333, 0.3842], ["Si", 0.0, 0.0, 0.3842], ["Si", 0.1667, 0.3333, 0.3842], ["Si", 0.3333, 0.6667, 0.3842], ["Si", 0.3333, 0.1667, 0.3842], ["Si", 0.5, 0.5, 0.3842], ["Si", 0.6667, 0.8333, 0.3842], ["Si", 0.5, 1.0, 0.3842], ["Si", 0.6667, 0.3333, 0.3842], ["Si", 0.8333, 0.6667, 0.3842], ["Si", 0.8333, 0.1667, 0.3842], ["C", 0.1667, 0.6667, 0.3702], ["C", 0.3333, 0.0, 0.3702], ["C", 0.1667, 0.1667, 0.3702], ["C", 0.3333, 0.5, 0.3702], ["C", 0.5, 0.8333, 0.3702], ["C", 0.5, 0.3333, 0.3702], ["C", 0.6667, 0.6667, 0.3702], ["C", 0.8333, 0.0, 0.3702], ["C", 0.6667, 0.1667, 0.3702], ["C", 0.8333, 0.5, 0.3702], ["C", 0.0, 0.8333, 0.3702], ["C", 0.0, 0.3333, 0.3702], ["H", 0.1667, 0.6667, 0.3465], ["H", 0.3333, 0.0, 0.3465], ["H", 0.1667, 0.1667, 0.3465], ["H", 0.3333, 0.5, 0.3465], ["H", 0.5, 0.8333, 0.3465], ["H", 0.5, 0.3333, 0.3465], ["H", 0.6667, 0.6667, 0.3465], ["H", 0.8333, 0.0, 0.3465], ["H", 0.6667, 0.1667, 0.3465], ["H", 0.8333, 0.5, 0.3465], ["H", 0.0, 0.8333, 0.3465], ["H", 0.0, 0.3333, 0.3465], ["Si", 0.997, 0.4966, 0.9998], ["Si", 0.1642, 0.8326, 0.0009], ["Si", 0.9998, 0.9961, 0.0014], ["Si", 0.1688, 0.3329, 0.0012], ["Si", 0.3354, 0.6741, 0.0008], ["Si", 0.3359, 0.1677, 0.9998], ["Si", 0.5038, 0.5044, 0.9984], ["Si", 0.6621, 0.8332, 0.9999], ["Si", 0.5019, 0.0041, 0.0018], ["Si", 0.667, 0.3342, 1.0], ["Si", 0.8335, 0.6673, 0.0003], ["Si", 0.8366, 0.1676, 0.9992], ["C", 0.1646, 0.6653, 0.0135], ["C", 0.333, 0.0006, 0.014], ["C", 0.168, 0.1654, 0.0139], ["C", 0.3359, 0.5037, 0.0133], ["C", 0.5005, 0.8373, 0.0149], ["C", 0.5008, 0.3357, 0.0131], ["C", 0.6673, 0.6687, 0.0135], ["C", 0.8324, 0.9986, 0.0136], ["C", 0.6698, 0.1696, 0.0139], ["C", 0.8327, 0.5001, 0.0137], ["C", 0.9988, 0.8314, 0.0152], ["C", 0.0019, 0.3337, 0.0141], ["Si", 0.1659, 0.6658, 0.0557], ["Si", 0.333, 0.0001, 0.0559], ["Si", 0.167, 0.1662, 0.0559], ["Si", 0.3341, 0.5009, 0.0555], ["Si", 0.5003, 0.8341, 0.0563], ["Si", 0.5001, 0.334, 0.0554], ["Si", 0.6667, 0.667, 0.0555], ["Si", 0.8328, 0.9995, 0.0556], ["Si", 0.6676, 0.1674, 0.0557], ["Si", 0.8331, 0.4998, 0.0557], ["Si", 0.9993, 0.8326, 0.0563], ["Si", 0.0001, 0.3334, 0.0558], ["C", 0.1667, 0.5, 0.0696], ["C", 0.3333, 0.8333, 0.0696], ["C", 0.1667, 1.0, 0.0696], ["C", 0.3333, 0.3333, 0.0696], ["C", 0.5, 0.6667, 0.0696], ["C", 0.5, 0.1667, 0.0696], ["C", 0.6667, 0.5, 0.0696], ["C", 0.8333, 0.8333, 0.0696], ["C", 0.6667, 1.0, 0.0696], ["C", 0.8333, 0.3333, 0.0696], ["C", 0.0, 0.6667, 0.0696], ["C", 0.0, 0.1667, 0.0696], ["Si", 0.1667, 0.5, 0.1116], ["Si", 0.3333, 0.8333, 0.1116], ["Si", 0.1667, 1.0, 0.1116], ["Si", 0.3333, 0.3333, 0.1116], ["Si", 0.5, 0.6667, 0.1116], ["Si", 0.5, 0.1667, 0.1116], ["Si", 0.6667, 0.5, 0.1116], ["Si", 0.8333, 0.8333, 0.1116], ["Si", 0.6667, 1.0, 0.1116], ["Si", 0.8333, 0.3333, 0.1116], ["Si", 0.0, 0.6667, 0.1116], ["Si", 0.0, 0.1667, 0.1116], ["C", 0.1667, 0.6667, 0.1256], ["C", 0.3333, 0.0, 0.1256], ["C", 0.1667, 0.1667, 0.1256], ["C", 0.3333, 0.5, 0.1256], ["C", 0.5, 0.8333, 0.1256], ["C", 0.5, 0.3333, 0.1256], ["C", 0.6667, 0.6667, 0.1256], ["C", 0.8333, 0.0, 0.1256], ["C", 0.6667, 0.1667, 0.1256], ["C", 0.8333, 0.5, 0.1256], ["C", 0.0, 0.8333, 0.1256], ["C", 0.0, 0.3333, 0.1256], ["Si", 0.1667, 0.6667, 0.1674], ["Si", 0.3333, 0.0, 0.1674], ["Si", 0.1667, 0.1667, 0.1674], ["Si", 0.3333, 0.5, 0.1674], ["Si", 0.5, 0.8333, 0.1674], ["Si", 0.5, 0.3333, 0.1674], ["Si", 0.6667, 0.6667, 0.1674], ["Si", 0.8333, 0.0, 0.1674], ["Si", 0.6667, 0.1667, 0.1674], ["Si", 0.8333, 0.5, 0.1674], ["Si", 0.0, 0.8333, 0.1674], ["Si", 0.0, 0.3333, 0.1674], ["C", 1.0, 0.5, 0.1813], ["C", 0.1667, 0.8333, 0.1813], ["C", 0.0, 0.0, 0.1813], ["C", 0.1667, 0.3333, 0.1813], ["C", 0.3333, 0.6667, 0.1813], ["C", 0.3333, 0.1667, 0.1813], ["C", 0.5, 0.5, 0.1813], ["C", 0.6667, 0.8333, 0.1813], ["C", 0.5, 1.0, 0.1813], ["C", 0.6667, 0.3333, 0.1813], ["C", 0.8333, 0.6667, 0.1813], ["C", 0.8333, 0.1667, 0.1813], ["Si", 1.0, 0.5, 0.2232], ["Si", 0.1667, 0.8333, 0.2232], ["Si", 0.0, 0.0, 0.2232], ["Si", 0.1667, 0.3333, 0.2232], ["Si", 0.3333, 0.6667, 0.2232], ["Si", 0.3333, 0.1667, 0.2232], ["Si", 0.5, 0.5, 0.2232], ["Si", 0.6667, 0.8333, 0.2232], ["Si", 0.5, 1.0, 0.2232], ["Si", 0.6667, 0.3333, 0.2232], ["Si", 0.8333, 0.6667, 0.2232], ["Si", 0.8333, 0.1667, 0.2232], ["C", 0.1667, 0.6667, 0.2372], ["C", 0.3333, 0.0, 0.2372], ["C", 0.1667, 0.1667, 0.2372], ["C", 0.3333, 0.5, 0.2372], ["C", 0.5, 0.8333, 0.2372], ["C", 0.5, 0.3333, 0.2372], ["C", 0.6667, 0.6667, 0.2372], ["C", 0.8333, 0.0, 0.2372], ["C", 0.6667, 0.1667, 0.2372], ["C", 0.8333, 0.5, 0.2372], ["C", 0.0, 0.8333, 0.2372], ["C", 0.0, 0.3333, 0.2372], ["H", 0.1667, 0.6667, 0.2609], ["H", 0.3333, 0.0, 0.2609], ["H", 0.1667, 0.1667, 0.2609], ["H", 0.3333, 0.5, 0.2609], ["H", 0.5, 0.8333, 0.2609], ["H", 0.5, 0.3333, 0.2609], ["H", 0.6667, 0.6667, 0.2609], ["H", 0.8333, 0.0, 0.2609], ["H", 0.6667, 0.1667, 0.2609], ["H", 0.8333, 0.5, 0.2609], ["H", 0.0, 0.8333, 0.2609], ["H", 0.0, 0.3333, 0.2609], ["O", 0.7846, 0.8894, 0.8138], ["Mg", 0.1615, 0.1516, 0.9399], ["Ta", 0.4918, 0.8628, 0.9337], ["O", 0.6712, 0.3603, 0.7782], ["Ta", 0.3389, 0.5255, 0.8815], ["O", 0.4228, 0.2283, 0.9029], ["O", 0.3508, 0.6934, 0.9645], ["Mg", 0.8119, 0.1622, 0.8998], ["O", 0.6643, 0.8464, 0.6445], ["O", 0.9588, 0.2408, 0.7443], ["O", 0.6374, 0.4443, 0.839], ["O", 0.37, 0.3216, 0.6835], ["Mg", 0.4405, 0.7337, 0.7264], ["O", 0.4107, 0.9779, 0.9144], ["Ta", 0.7488, 0.0265, 0.8298], ["O", 0.3786, 0.1244, 0.7535], ["O", 0.8932, 0.9604, 0.7568], ["Mg", 0.3378, 0.5189, 0.9469], ["O", 0.2308, 0.7264, 0.8029], ["O", 0.8605, 0.4754, 0.7035], ["O", 0.8484, 0.8275, 0.9171], ["O", 0.0018, 0.9849, 0.965], ["Mg", 0.1149, 0.5429, 0.8251], ["Ta", 0.1668, 0.7346, 0.7648], ["O", 0.93, 0.5214, 0.8231], ["O", 0.4032, 0.7069, 0.9087], ["Ta", 0.9782, 0.6219, 0.6785], ["Mg", 0.4717, 0.2198, 0.7914], ["O", 0.642, 0.3357, 0.6422], ["O", 0.139, 0.0922, 0.7102], ["O", 0.9934, 0.7966, 0.6951], ["Mg", 0.0296, 0.3227, 0.9381], ["O", 0.6425, 0.1694, 0.6832], ["O", 0.018, 0.5534, 0.755], ["O", 0.7972, 0.6776, 0.7903], ["O", 0.3311, 0.8334, 0.7415], ["Ta", 0.3298, 0.2182, 0.7242], ["O", 0.2164, 0.4275, 0.9124], ["O", 0.5236, 0.5654, 0.8934], ["O", 0.8526, 0.0809, 0.8652], ["O", 0.9873, 0.5125, 0.6439], ["Mg", 0.1489, 0.979, 0.6709], ["O", 0.3747, 0.338, 0.7999], ["O", 0.2792, 0.568, 0.7496], ["O", 0.6252, 0.8567, 0.7475], ["O", 0.1412, 0.9795, 0.9147], ["O", 0.4779, 0.6179, 0.6941], ["Mg", 0.6672, 0.6353, 0.9303], ["Mg", 0.8314, 0.9864, 0.9431], ["O", 0.1523, 0.3824, 0.6937], ["Mg", 0.4094, 0.7623, 0.8219], ["O", 0.9874, 0.6484, 0.9171], ["Mg", 0.7281, 0.3428, 0.7356], ["Mg", 0.3176, 0.8021, 0.6679], ["O", 0.1769, 0.3326, 0.6413], ["O", 0.9769, 0.4742, 0.9634], ["O", 0.7068, 0.4894, 0.9115], ["Ta", 0.242, 0.1955, 0.8313], ["Ta", 0.0075, 0.8124, 0.9356], ["O", 0.8309, 0.1542, 0.6436], ["Mg", 0.0049, 0.2226, 0.7852], ["Mg", 0.6528, 0.6709, 0.6641], ["O", 0.3449, 0.1692, 0.9627], ["Mg", 0.0117, 0.9088, 0.7306], ["O", 0.2862, 0.6157, 0.8518], ["Mg", 0.6779, 0.7682, 0.7794], ["Mg", 0.9624, 0.901, 0.7931], ["O", 0.4956, 0.9841, 0.6416], ["Mg", 0.2889, 0.0384, 0.8823], ["Ta", 0.5024, 0.2316, 0.6724], ["O", 0.6674, 0.9675, 0.9157], ["O", 0.6462, 0.8352, 0.9633], ["Ta", 0.3236, 0.4722, 0.6717], ["O", 0.1702, 0.8306, 0.6452], ["O", 0.3287, 0.3616, 0.7464], ["O", 0.0876, 0.1114, 0.8038], ["O", 0.6663, 0.1301, 0.7408], ["O", 0.0183, 0.022, 0.6455], ["O", 0.4924, 0.5076, 0.6421], ["Mg", 0.0829, 0.4544, 0.7266], ["O", 0.6622, 0.3303, 0.963], ["O", 0.8227, 0.6573, 0.6466], ["Ta", 0.6552, 0.0113, 0.6691], ["O", 0.8242, 0.1758, 0.8034], ["O", 0.1551, 0.6541, 0.6935], ["O", 0.988, 0.1405, 0.918], ["O", 0.3553, 0.0548, 0.6927], ["O", 0.8361, 0.668, 0.9637], ["O", 0.6755, 0.2304, 0.9152], ["Ta", 0.8387, 0.4471, 0.9295], ["Ta", 0.7641, 0.5037, 0.8077], ["O", 0.9325, 0.3759, 0.9067], ["O", 0.8494, 0.1675, 0.9635], ["O", 0.503, 0.0131, 0.965], ["O", 0.1802, 0.3307, 0.9649], ["O", 0.3027, 0.3577, 0.8584], ["O", 0.5084, 0.5191, 0.962], ["O", 0.5007, 0.8839, 0.6937], ["O", 0.4783, 0.6496, 0.7966], ["O", 0.1485, 0.8289, 0.9652], ["O", 0.3436, 0.1542, 0.6421], ["Mg", 0.0153, 0.1859, 0.6688], ["O", 0.1318, 0.0492, 0.8603], ["Ta", 0.4982, 0.1677, 0.9339], ["Ta", 0.3286, 0.4774, 0.7804], ["Mg", 0.4632, 0.024, 0.727], ["O", 0.5523, 0.9493, 0.8342], ["O", 0.327, 0.6413, 0.6445], ["O", 0.3719, 0.1271, 0.8309], ["Ta", 0.7907, 0.0514, 0.7379], ["Mg", 0.9709, 0.0061, 0.887], ["O", 0.1567, 0.4093, 0.8018], ["Mg", 0.5638, 0.4138, 0.879], ["O", 0.8168, 0.04, 0.6962], ["O", 0.5493, 0.3129, 0.7127], ["O", 0.0832, 0.853, 0.7663]]}, "definitions": "The barrier for holes is the channel's valence edge less the insulator's, and that for electrons is the insulator's conduction edge less the channel's. By our own rule, the glass's valence edge passes over one filled level for every 20 anions, which in oxides usually puts it 0.2 to 0.7 eV under the highest, and with nitrogen can put it further. Its conduction edge passes over up to as many empty levels that are spread over fewer than ten atoms.", "run_times": ["r²SCAN and HSE06 on the channel's crystal (8 atoms): 8 s on 16 vCPUs (Intel Xeon).", "melt, quench and vibrations of the glass with PET-MAD, 6 runs (117 atoms): 2,294 to 2,632 s each on 4 vCPUs (AMD EPYC).", "r²SCAN relaxation of the glass in the DFT code, 6 runs (117 atoms): 145 to 915 s each on 16 vCPUs (AMD EPYC, Intel Xeon).", "levels of the glass in the DFT code, once with HSE06 and twice with dielectric-dependent PBE0, 6 runs (117 atoms): 263 to 670 s each on 16 vCPUs (AMD EPYC, Intel Xeon).", "melt and quench of the insulator on the channel with PET-MAD, 10 runs (284 atoms): 1,357 to 2,039 s each on 16 vCPUs (AMD EPYC).", "r²SCAN relaxation of the stack in the DFT code, 10 runs (380 atoms): 236 to 655 s each on 16 vCPUs (Intel Xeon)."]}